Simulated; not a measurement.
{"formula": "Sr3ScNb2O9", "space_group": "P-3m1", "property": "Bader charges", "method": {"name": "r²SCAN, with Bader's analysis of the density", "program": "our DFT code", "known_error": "In our tests on over 100 crystals, our DFT code's and VASP's mean charges of an element differed by 0.01 e in the median, and by about 0.3 e at most, in perchlorates, where our DFT code's match a calculation with all the electrons."}, "notes": ["A Bader charge is not an oxidation state: in a salt it's usually smaller, and in an alloy it also counts how the atoms share the space.", "Our own script averages the atoms' charges, and gives any maximum of the density on a bond between two like atoms of a non-metal or metalloid to those atoms.", "Electrons between the atoms, as in an electride, count as an atom's unless the density has a maximum there."], "values": {"mean_charges_e": {"Sr": 1.64, "Sc": 2.05, "Nb": 2.69, "O": -1.37}, "mean_basin_volumes_Å3": {"Sr": 16.7, "Sc": 8.0, "Nb": 9.1, "O": 13.6}}, "structure": {"cell": {"a": 5.721, "c": 7.002}, "sites": [["Sr", "1a", 0, 0, 0], ["Sr", "2d", "1/3", "2/3", 0.3381], ["Sc", "1b", 0, 0, 0.5], ["Nb", "2d", "1/3", "2/3", 0.8308], ["O", "3e", 0.5, 0, 0], ["O", "6i", 0.1699, 0.8301, 0.6719]], "relaxed_in": "r²SCAN", "starting_structure": "a calculated one from the Alexandria database"}, "ground_state": {"method": "r²SCAN", "program": "our DFT code", "energy_above_hull_meV_per_atom": 21, "magnetic_order": "none"}, "notes_on_the_results": {"notes": ["The remaining notes are on the crystal's structure and ground state.", "The ground state's Fermi level lies about 0.5 eV above a gap of about 3.1 eV, with 1 electron between them for every 15 atoms."]}, "run_times": {"this_property": ["Our DFT code, r²SCAN single point with Bader charges (15 atoms, 525 k-points): 5 s on 16 vCPUs (AMD EPYC)."]}}